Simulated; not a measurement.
{"material": "P2₁ HfZrO₄(102) on Fm-3m Ag(111)", "what": "A dielectric film's permittivity, and the inverse capacitance of its ideal interface, calculated in r²SCAN+rVV10", "check_against_measurements": "The interface capacitance from this method failed its check against measurements, so it is only an ideal, abrupt interface's and shouldn't be taken for a real device's. On six measured capacitors it did worse than guessing, being about 60 m²/F too low for two of amorphous Al₂O₃, for which sapphire stood in, and from 7 too low to 9 too high for the others. The permittivities were far better than guessing, but also missed the bars that were set beforehand: the static one through a few crystals with soft modes, and the electronic one narrowly.", "cell": {"method": "Both lattices are from r²SCAN+rVV10 in VASP, and the electrode is strained to fit the film. This is the pair's smallest fit, whose faces needn't be those that would grow. The learned potential PET-MAD, with D3's dispersion, relaxed 32 placings and chose the endings and how the two lie. r²SCAN+rVV10 in our DFT code then relaxed the stack to 0.01 eV/Å, within any symmetry that it nearly had, and with the electrode's last 3 Å held where that potential left it. The DFT runs have no spin. It wasn't searched for unstable modes, and nothing tests whether the two would react.", "film": {"bulk_lattice_lengths_A": [5.039, 5.06, 5.247], "atoms": 120, "thickness_between_outer_atoms_A": 22.8, "plane_at_the_interface_before_relaxing": "2 O and 1 Hf and 1 Zr"}, "electrode": {"bulk_lattice_lengths_A": [4.083, 4.083, 4.083], "atoms": 40, "thickness_between_outer_atoms_A": 9.5, "plane_at_the_interface_before_relaxing": "8 Ag", "strain_in_the_plane": "+1.2% and −1.6%"}, "shortest_distance_across": "2.26 Å, from the electrode's Ag to the film's O"}, "warnings": ["The film is one ordered cell that stands in for an alloy, and its face is named on that cell's axes."], "definitions": "The permittivity is along the film's normal. For a film of thickness t, 1/C per area is t/(ε ε₀) plus this one interface's inverse capacitance, and a capacitor's other interface adds its own. t counts from where the film would begin if all its atoms had the density of its middle, and each Å by which that plane is moved into the film adds 11.29/ε m²/F. A negative value only means that the film acts thinner than t. The added oxide thickness is the same quantity in Å of SiO₂. The electrode's imperfect screening is included. A small part of that, the Fermi level's rise within its bands, was worked out from its levels outside the program. Here t counts from 1.76 Å above the electrode's highest atom. Our DFT code's own output counts t from the input's dielectric_boundary, midway between the two sides, and lacks that small part, so it prints another value.", "with_relaxed_ions": {"method": "r²SCAN+rVV10, on 5×3 k-points with 0.15 eV of Gaussian smearing. A charged sheet over the film draws in 3×10¹² electrons per cm², and the values come from a straight line through the potential's change in the film. The ions relax in its field, at 0 K, with the film free along its normal and in shear but clamped in its plane. Constant forces cancel those that the first relaxation left.", "program": "Our DFT code (PAW, 500 eV)", "known_error": "The permittivity was a median of 4% from measurements at room temperature, on 39 crystals, but four of the five measured above 30 came out 18 to 110% too high. The inverse capacitance failed its check, and in trials on about 40 stacks a thicker film, a tighter relaxation or an electrode's finer k-mesh moved it by up to 0.8 m²/F, but for one that then fell into another structure.", "errors_from_the_lines_bend_and_any_leak_alone": {"permittivity": 0.1, "inverse_capacitance_m2_per_F": 0.03}, "static_permittivity": 21.2, "inverse_interface_capacitance_m2_per_F": 0.8, "added_oxide_thickness_A": 0.3}, "with_frozen_ions": {"method": "r²SCAN+rVV10, on 5×3 k-points with 0.15 eV of Gaussian smearing. A charged sheet over the film draws in 3×10¹² electrons per cm², and the values come from a straight line through the potential's change in the film. The ions are frozen.", "program": "Our DFT code (PAW, 500 eV)", "known_error": "The permittivity was 5% too high on average, against 36 measured crystals. This inverse capacitance wasn't compared with measurements. A k-mesh twice as fine moved it by up to 0.3 m²/F on ten electrodes. VASP repeated it within 0.5 on five of the six stacks that had a value in both codes.", "errors_from_the_lines_bend_and_any_leak_alone": {"permittivity": 0.002, "inverse_capacitance_m2_per_F": 0.01}, "electronic_permittivity": 4.87, "inverse_interface_capacitance_m2_per_F": 2.3, "added_oxide_thickness_A": 0.8}, "bulk_crystal": {"method": "The dielectric response of the film's bulk crystal in r²SCAN+rVV10, along the film's normal, at 0 K and in a fixed cell", "program": "our DFT code", "known_error": "Against measurements, the electronic value was 5% too high on average (41 crystals). The static one was a median of 5% off (43), but up to 60% too high where a mode is soft, and over three times too high in rutile.", "pressure_at_this_lattice_GPa": 0.3, "static_permittivity": 21.1, "electronic_permittivity": 4.88}, "structure": {"about": "As relaxed above. The first 120 atoms are the film's.", "cell_in_the_plane_A": [[5.06, 0.0], [0.0, 11.364]], "symbols": "O Zr Hf O O O O O O Hf Zr O O Zr Hf O O O O O O Hf Zr O O Zr Hf O O O O O O Hf Zr O O Zr Hf O O O O O O Hf Zr O O Zr Hf O O O O O O Hf Zr O O Zr Hf O O O O O O Hf Zr O O Zr Hf O O O O O O Hf Zr O O Zr Hf O O O O O O Hf Zr O O Zr Hf O O O O O O Hf Zr O O Zr Hf O O O O O O Hf Zr O Ag Ag Ag Ag Ag Ag Ag Ag Ag Ag Ag Ag Ag Ag Ag Ag Ag Ag Ag Ag Ag Ag Ag Ag Ag Ag Ag Ag Ag Ag Ag Ag Ag Ag Ag Ag Ag Ag Ag Ag", "positions_A": "4.03 9.49 40.29; 2.85 8.15 39.49; 4.76 2.44 39.62; 3.73 3.96 40.28; 3.55 0.84 39.51; 0.97 0.73 39.35; 3.99 6.53 39.31; 1.47 6.49 39.21; 1.43 3.20 38.89; 2.65 4.88 38.86; 4.79 10.58 38.78; 1.48 9.33 38.58; 3.99 2.70 37.82; 2.28 1.32 37.91; 0.06 6.80 37.62; 3.95 8.66 37.76; 3.77 5.20 37.19; 1.23 5.13 36.96; 3.58 11.19 37.08; 1.04 11.15 36.88; 1.71 7.59 36.57; 2.31 9.52 36.56; -0.08 3.63 36.23; 1.64 2.45 36.25; 4.29 7.01 35.56; 2.47 5.90 35.45; 4.89 11.38 35.21; 4.18 1.90 35.20; 3.64 9.68 34.94; 1.10 9.61 34.74; 3.69 4.33 34.68; 1.16 4.25 34.50; 1.65 12.01 34.26; 2.39 2.54 34.26; 4.91 8.07 33.97; 1.71 6.99 33.92; 4.21 11.43 33.19; 2.37 10.32 33.15; 4.93 4.47 32.85; 4.20 6.37 32.87; 3.65 2.77 32.57; 1.13 2.69 32.39; 3.65 8.80 32.38; 1.12 8.73 32.21; 1.68 5.13 31.92; 2.39 7.03 31.91; 4.91 1.18 31.63; 1.69 11.43 31.60; 4.23 4.53 30.85; 2.38 3.42 30.83; 4.92 8.95 30.54; 4.20 10.84 30.52; 3.66 7.25 30.25; 1.13 7.17 30.07; 3.65 1.90 30.04; 1.12 1.82 29.88; 1.68 9.60 29.60; 2.38 11.49 29.58; 4.92 5.65 29.29; 1.70 4.54 29.27; 4.23 9.00 28.52; 2.39 7.89 28.50; 4.92 2.05 28.21; 4.21 3.95 28.19; 3.65 11.72 27.91; 1.12 11.64 27.74; 3.66 6.37 27.72; 1.13 6.29 27.54; 1.67 2.70 27.27; 2.39 4.59 27.25; 4.91 10.12 26.96; 1.70 9.01 26.94; 4.22 2.11 26.19; 2.38 1.00 26.16; 4.92 6.51 25.88; 4.20 8.41 25.87; 3.65 4.82 25.59; 1.12 4.74 25.40; 3.65 10.85 25.39; 1.12 10.77 25.21; 1.66 7.17 24.92; 2.39 9.07 24.93; 4.91 3.22 24.64; 1.69 2.12 24.61; 4.23 6.56 23.87; 2.38 5.46 23.82; 4.92 10.99 23.53; 4.19 1.52 23.53; 3.68 9.30 23.28; 1.15 9.21 23.09; 3.64 3.94 23.06; 1.12 3.86 22.85; 1.66 11.64 22.59; 2.37 2.16 22.59; -0.09 7.65 22.34; 1.72 6.53 22.23; 4.18 11.08 21.53; 2.43 9.93 21.54; 4.86 4.05 21.22; 4.20 5.95 21.22; 3.60 2.41 20.92; 1.07 2.33 20.72; 3.73 8.41 20.82; 1.21 8.33 20.60; 1.43 4.86 20.03; 2.53 6.70 20.19; 4.86 0.83 19.89; 1.51 10.88 19.95; 4.05 4.19 19.19; 2.30 2.96 19.08; 0.04 8.62 18.97; 4.00 10.35 18.87; 3.92 7.01 18.61; 1.37 6.98 18.47; 3.54 1.46 18.48; 1.06 1.36 18.24; 1.23 9.52 17.60; 2.31 11.14 18.07; 0.23 5.39 18.16; 1.60 4.04 17.52; 1.95 11.18 6.00; 3.61 11.18 8.37; 2.71 1.24 10.73; 1.79 11.18 13.04; 3.45 11.18 15.31; 1.95 2.66 6.00; 3.61 2.66 8.37; 2.72 4.07 10.71; 1.82 2.65 13.07; 3.48 2.64 15.42; 4.48 1.24 6.00; 1.08 1.24 8.37; 0.19 2.66 10.70; 4.37 1.25 13.05; 0.94 1.23 15.49; 1.95 5.50 6.00; 3.61 5.50 8.37; 2.71 6.92 10.71; 1.83 5.49 13.05; 3.49 5.51 15.43; 4.48 4.08 6.00; 1.08 4.08 8.37; 0.18 5.50 10.72; 4.34 4.07 13.06; 0.91 4.07 15.35; 1.95 8.34 6.00; 3.61 8.34 8.37; 2.71 9.76 10.71; 1.82 8.33 13.05; 3.45 8.33 15.41; 4.48 6.92 6.00; 1.08 6.92 8.37; 0.19 8.33 10.70; 4.34 6.92 13.04; 0.92 6.91 15.39; 4.48 9.76 6.00; 1.08 9.76 8.37; 0.18 11.18 10.70; 4.35 9.75 13.04; 0.90 9.76 15.37"}, "run_times": ["structure search with the learned potential PET-MAD and D3 (160 atoms): 422 s on 16 vCPUs (AMD EPYC).", "r²SCAN+rVV10 relaxation of the stack in our DFT code (160 atoms): 1,588 s on 32 vCPUs (AMD EPYC).", "r²SCAN+rVV10 gating of the stack with frozen ions in our DFT code (160 atoms): 757 s on 32 vCPUs (AMD EPYC).", "r²SCAN+rVV10 gating of the stack with relaxed ions in our DFT code (160 atoms): 3,226 s on 60 vCPUs (AMD EPYC).", "r²SCAN+rVV10 dielectric response of the bulk crystal in our DFT code (12 atoms): 72 s on 16 vCPUs (AMD EPYC)."]}